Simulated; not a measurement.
{"formula": "Sr2Au3GaGe4", "space_group": "P-4m2", "property": "Bader charges", "method": {"name": "r²SCAN, with Bader's analysis of the density", "program": "our DFT code", "known_error": "In our tests on over 100 crystals, our DFT code's and VASP's mean charges of an element differed by 0.01 e in the median, and by about 0.3 e at most, in perchlorates, where our DFT code's match a calculation with all the electrons."}, "notes": ["Sites are numbered by element in the order of the structure's list, and are given only where an element's atoms differ by 0.05 e or more.", "A Bader charge is not an oxidation state: in a salt it's usually smaller, and in an alloy it also counts how the atoms share the space.", "Our own script averages the atoms' charges, and gives any maximum of the density on a bond between two like atoms of a non-metal or metalloid to those atoms.", "Electrons between the atoms, as in an electride, count as an atom's unless the density has a maximum there.", "The values leave out spin–orbit coupling."], "values": {"mean_charges_e": {"Sr": 1.44, "Au": -0.94, "Ga": 0.17, "Ge": -0.06}, "charges_of_unlike_sites_e": {"Au1": -0.82, "Au2": -1.0, "Ge1": 0.12, "Ge2": 0.13, "Ge3": -0.24}, "mean_basin_volumes_Å3": {"Sr": 18.8, "Au": 25.9, "Ga": 18.6, "Ge": 20.1}}, "structure": {"cell": {"a": 4.433, "c": 10.899}, "sites": [["Sr", "2g", 0, 0.5, 0.251], ["Au", "1a", 0, 0, 0], ["Au", "2g", 0, 0.5, 0.6327], ["Ga", "1b", 0.5, 0.5, 0], ["Ge", "1c", 0.5, 0.5, 0.5], ["Ge", "1d", 0, 0, 0.5], ["Ge", "2g", 0, 0.5, 0.8653]], "relaxed_in": "r²SCAN", "starting_structure": "a calculated one from the Alexandria database"}, "ground_state": {"method": "r²SCAN", "program": "our DFT code", "energy_above_hull_meV_per_atom": 27, "magnetic_order": "none"}, "run_times": {"this_property": ["Our DFT code, r²SCAN single point with Bader charges (10 atoms, 384 k-points): 42 s on 4 vCPUs (AMD EPYC)."]}}